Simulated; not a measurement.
{"film": "amorphous InGaZnO₄ of low density (5.24 g/cm³)", "defect": "an oxygen vacancy", "series": "Oxygen vacancies in amorphous InGaZnO₄ of low density (5.24 g/cm³), from site to site", "method": "Plane-wave PAW DFT in our DFT code, at the one k-point (¼, ¼, ¼) and at the film's own fixed lattice. r²SCAN found the structures, with the middle of a smooth cutoff at 330 eV in the searches and then at 540 eV. HSE06, DD-PBE0 and HISS are single points at those structures, at 510 eV. DD-PBE0 has 1/ε∞ = 0.307 of exact exchange, by the film's calculated ε∞, and HISS is a double range-separated hybrid. An even number of electrons was relaxed without spin, and then tested for a lower magnetic state in r²SCAN, but in the hybrids only at saddles with a narrow gap. \"HSE06, relaxed\" is no single point, but has each structure converged again in HSE06. At each charge DFT relaxed starting structures about the site, and for a full shell that stayed there a learned potential proposed more. The lowest form at the site was taken, which needn't be the lowest in the cell. Where hops were searched, it then settled, step by step, into any lower minimum that it reaches with its electrons kept, either over less than 0.2 eV or, if that minimum is no hop away, by a way no higher than its lowest hop. Values are for the settled form unless they say otherwise. A vacancy lies at that O site of the perfect film which is left over when all O are matched to those by the least movement, so it can move while trapped electrons stay on some of the same metals. An ionised one often settles at another site, and its main level then includes that move. Annealing, which wasn't done, would let an ionised one find lower sites and the glass close up further about it, and so raise its levels. A formation energy has the Fermi level at the conduction edge, counts O from ½O₂ and H from ½H₂ at rest, and has Kumagai and Oba's correction for a charge's images. A level (q/q′) is the Fermi level at which those charges tie. Levels are counted from the same method's conduction edge in the perfect cell, with its atoms at rest, so a negative one is in the gap and a positive one in the band. That edge is at Γ, from a 2×2×2 mesh. Electrons that spread over more than a quarter of the atoms are the band's, and give no value. Atoms' shares and charges, lengths and harmonic wavenumbers are r²SCAN's. A free energy adds the ideal gas and three modes for each atom that comes or goes, and no other change in the film's vibrations or edges. To see whether the glass itself had relaxed, each full shell's form was undone, with any missing O put back in the best of up to 25 holes. A form one hop away wasn't, and may include such a gain. It's the end of one of the lowest few hops, and others may end lower. In, Ga and Zn count as bonded to O within 2.65, 2.35 and 2.5 Å, and to H within 2.45, 2.2 and 2.25. A bond to O is broken or made if it passes that by 0.15 Å on both sides. Coordinates are in Å from the O, the vacant site, the H or the middle of two H.", "film's_making": "The film is modelled by 8 cubic, periodic and stoichiometric cells of 168 atoms, with no surface and no hydrogen of their own. A learned potential cooled each from a melt, at 10 K/ps from 1,900 to 700 K, in a swollen box that it then released, which left it less dense, with wider voids. r²SCAN relaxed the cells to zero pressure, though a cube keeps a shear stress of about 1 GPa, and aged them: it put a vacancy (neutral, and +2) or a proton at each O, or a hydride beside each metal atom, relaxed, undid that and relaxed again, and kept any form that was over 0.04 eV lower with no O–O or metal–metal bond. A wider search can still find lower ones. A sputtered or ALD film isn't made so, and its structure may differ.", "known_errors": "At 34 sites r²SCAN's search was repeated with twice the effort and another seed. Of their 60 forms, 49 kept their energy within 0.05 eV. Seven came out lower, by up to 0.4 eV (about 30% of r²SCAN's gap), and four higher, by up to 0.75. Forms in five compositions were relaxed again in cells eight times as large, in r²SCAN at the lower cutoff and with no new search. Some bare vacancies then gave their electrons to the band, and fell by 0.4 to 1.5 eV (30% of r²SCAN's gap or more), so the small cell can hold forms that a film wouldn't. They were all three neutral ones whose filled level lay within 0.3 eV of the conduction edge, three of 13 from there to 0.7, and seven of nine at +1 within 0.6, but none of 13 deeper forms. With electrons kept at the defect, 39 levels moved by 0.05 eV (root mean square; 4% of that gap), and 81 formation energies by 0.06, but 20 others, in which more than five atoms move over 0.5 Å, by 0.18 (15%). At the same structures, 16 r²SCAN levels differed in VASP by 0.04 eV, and 40 formation energies by 0.07 (root mean squares; 3 and 5% of the gap). From each method's conduction edge, 29 levels lay on average 0.57 eV higher in r²SCAN than in the RPA with G₀W₀'s edge, and 0.40 higher in HSE06 (19 and 14% of G₀W₀'s gap). DD-PBE0's and HISS's differed from the RPA's by 2 and 5% of it (root mean squares), though their gaps are 17% wider. Where the ionised vacancy barely stays at its site, how far it settles depends on the search. ", "lab_check": "We found no measured thermodynamic level or formation energy of this defect in an amorphous film, so those and their trends with composition are unchecked. In crystalline ZnO, each method makes the vacancy deep, with no stable +1 charge, as is observed. Its filled level's depth there was 32% (1.0 eV) less than its absorption peak's energy in HSE06, which misses our bar of 0.8 eV, and 9 to 11% less in DD-PBE0 and HISS. With no bar set, 53 neutral vacancies' filled levels in amorphous InGaZnO₄ were compared with the mean optical depths of states in two sorts of transistor, which were put down to vacancies only by comparison with DFT. On average HSE06's were 17 and 31% too shallow, DD-PBE0's 36 and 13% too deep, and HISS's within 15%. HSE06's gap of amorphous InGaZnO₄ is 21% under measured ones, and DD-PBE0's and HISS's are 8 to 9% over.", "cell": {"atoms": "In24 Ga24 Zn24 O96", "side_Å": 13.34, "film's_density_g/cm³": 5.24}, "site": "cell 8, site 75 (Ga2Zn), an O that was chosen at random, apart from its cell's others", "that_O_in_the_perfect_film": {"its_metals_(and_how_many_O_each_has)": "Ga at 1.81 Å (4 O), Ga at 1.86 Å (4 O), Zn at 2.00 Å (4 O)", "Bader_charge_e": -1.32, "electron's_potential_energy_over_the_mean_at_O_eV": 0.15, "atoms_within_3.5_Å_xyz": "O 0.00 0.00 0.00; Ga 1.54 -0.17 0.94; Ga -0.56 -0.70 -1.63; Zn -1.83 0.53 0.62; O -2.35 -0.39 -1.17; O 2.55 -1.44 -0.01; O -1.85 2.42 0.14; O 1.33 -0.66 2.66; O 0.03 0.21 -3.07; O -0.22 -2.50 -1.83; O 2.79 1.22 1.13; O -2.60 -0.24 2.22"}, "cell's_gap_eV": {"r²SCAN": 1.46, "HSE06": 2.59, "DD-PBE0": 3.84, "HISS": 3.47, "HSE06, relaxed": 2.65}, "calculated_static_permittivity_in_the_correction": 10.0, "charges": [{"charge": "+2", "starting_structures": "26, of which 2 went to another place or bonding", "film's_change": {"furthest_move": "Zn by 1.43 Å", "move_over_0.5_Å": "1 Zn, 5 O and 1 Ga", "bonds_broken": "1 In–O, 1 Ga–O and 2 Zn–O", "bonds_made": "1 Ga–O and 2 Zn–O"}, "atoms_within_3.5_Å_xyz": "Ga 1.94 -0.17 1.21; Ga -0.99 -0.94 -2.40; O 2.40 -1.41 -0.02; O -2.44 -0.49 -1.50; O -1.75 2.46 0.03; O 1.22 -0.55 2.76; O 0.02 0.24 -3.21; O -0.30 -2.55 -2.06; Zn -2.96 1.28 1.12; O 2.93 1.33 1.18", "formation_energy_eV": {"r²SCAN": 4.28, "HSE06": 4.6, "DD-PBE0": 5.67, "HISS": 5.54, "HSE06, relaxed": 4.68}, "of_which_the_images'_correction_in_r²SCAN_eV": 0.46, "a_lower_form_one_hop_away": {"hop": "the vacancy moves", "barrier_in_r²SCAN_eV": 0.64, "formation_energy_eV": {"r²SCAN": 2.75, "HSE06": 2.97, "DD-PBE0": 4.01, "HISS": 3.77, "HSE06, relaxed": 3.05}}}, {"charge": "+1", "starting_structures": "5, of which 1 gave electrons to the conduction band", "trapped_electrons": {"of_the_highest_filled_level": "Ga with 3 O has 31% (and gains 0.51 e), Ga with 3 O has 14% (and gains 0.24 e)", "closest_of_those_metals": "Ga–Ga at 3.29 Å, against 3.36 in the perfect film"}, "film's_change": {"furthest_move": "Zn by 1.34 Å", "move_over_0.5_Å": "1 Zn and 2 O", "bonds_broken": "2 In–O and 1 Zn–O", "bonds_made": "2 In–O, 1 Ga–O and 2 Zn–O"}, "trapped_electrons'_Kohn–Sham_level_eV": {"r²SCAN": -0.98, "HSE06": -1.59, "DD-PBE0": -2.7, "HISS": -2.17, "HSE06, relaxed": -1.68}, "formation_energy_eV": {"r²SCAN": 4.21, "HSE06": 4.39, "DD-PBE0": 5.01, "HISS": 5.14, "HSE06, relaxed": 4.43}, "of_which_the_images'_correction_in_r²SCAN_eV": 0.12}, {"charge": "0", "starting_structures": "26", "trapped_electrons": {"of_the_highest_filled_level": "Ga with 3 O has 19% (and gains 0.66 e), Ga with 3 O has 16% (and gains 0.56 e)", "closest_of_those_metals": "Ga–Ga at 2.55 Å, against 3.36 in the perfect film"}, "film's_change": {"furthest_move": "Zn by 1.12 Å", "move_over_0.5_Å": "2 Zn, 2 O and 1 Ga", "bonds_broken": "2 In–O and 1 Zn–O", "bonds_made": "2 In–O, 1 Ga–O and 2 Zn–O"}, "atoms_within_3.5_Å_xyz": "Ga -0.45 -0.49 -1.14; Ga 1.25 -0.18 0.73; O -2.34 -0.33 -0.79; O -0.04 0.32 -2.76; O 1.05 -0.64 2.51; O -0.21 -2.34 -1.64; O 2.48 -1.51 -0.07; O -1.76 2.41 0.15; O 2.62 1.15 1.06; Zn -2.81 0.98 0.98", "trapped_electrons'_Kohn–Sham_level_eV": {"r²SCAN": -1.08, "HSE06": -1.8, "DD-PBE0": -2.91, "HISS": -2.39, "HSE06, relaxed": -1.86}, "formation_energy_eV": {"r²SCAN": 3.48, "HSE06": 3.37, "DD-PBE0": 3.49, "HISS": 3.82, "HSE06, relaxed": 3.38}}], "level_(+2/0)_from_the_conduction_edge_eV": {"r²SCAN": -0.4, "HSE06": -0.61, "DD-PBE0": -1.09, "HISS": -0.86, "HSE06, relaxed": -0.65}, "that_level_with_the_lower_forms_one_hop_away_eV": {"r²SCAN": 0.37, "HSE06": 0.2, "DD-PBE0": -0.26, "HISS": 0.02, "HSE06, relaxed": 0.16}, "stable_charge_at_the_conduction_edge,_before_any_hop": {"r²SCAN": "0", "HSE06": "0", "DD-PBE0": "0", "HISS": "0", "HSE06, relaxed": "0"}, "those_methods_agree_on_it": true, "levels_with_every_charge_at_the_chosen_site_eV": {"(+2/+1)": {"r²SCAN": -0.07, "HSE06": -0.2, "DD-PBE0": -0.67, "HISS": -0.39, "HSE06, relaxed": -0.24}, "(+1/0)": {"r²SCAN": -0.73, "HSE06": -1.02, "DD-PBE0": -1.51, "HISS": -1.32, "HSE06, relaxed": -1.05}}, "correlation_energy_U_there,_the_second_electron's_level_less_the_first's_eV": {"r²SCAN": -0.66, "HSE06": -0.82, "DD-PBE0": -0.85, "HISS": -0.93, "HSE06, relaxed": -0.81}, "notes": ["In r²SCAN, HSE06, HISS and relaxed HSE06, the other charge is the stable one after that hop."], "note_on_the_runs": "A run of rough relaxations has up to four, with the time of all and the steps of the longest.", "run_times": ["rough r²SCAN relaxations of a search, in our DFT code, 32 runs (167 to 168 atoms): 48 to 779 s each on 8 vCPUs (AMD EPYC).", "relaxations with a learned potential, and not DFT, 2 runs (167 atoms): 3 to 4 s each on one shared H100.", "r²SCAN relaxation and single point, in our DFT code, 5 runs (167 to 168 atoms): 256 to 497 s each on 8 vCPUs (AMD EPYC).", "single points in HSE06, DD-PBE0, HISS, with the search for lower states, in our DFT code, 4 runs (167 to 168 atoms): 45 to 126 s each on one H200.", "HSE06 relaxation and single point, in our DFT code, 4 runs (167 to 168 atoms): 21 to 59 s each on one H200.", "rough r²SCAN relaxations of a search, in our DFT code, 2 runs (167 atoms): 204 to 330 s each on 4 vCPUs (AMD EPYC).", "the molecule O₂ in each method, in our DFT code (2 atoms): 46 s on one H200.", "r²SCAN force constants by finite differences, in our DFT code (168 atoms): 313 s on 8 vCPUs (AMD EPYC).", "single points in r²SCAN, HSE06, DD-PBE0, HISS, with the search for lower states, in our DFT code (168 atoms): 135 s on one H200.", "single points in HSE06, with the search for lower states, in our DFT code (168 atoms): 37 s on one H200."]}